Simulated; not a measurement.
{"formula": "Y2CoRuSi2", "space_group": "P-4m2", "property": "electric field gradients and quadrupole couplings", "method": {"name": "r²SCAN", "program": "dft", "known_error": "In our tests on 74 crystals, none a known magnet or with a U, 83 quadrupole couplings lay typically 10% from the measured ones, but small ones can be far off, and in four salts with nearly degenerate d orbitals Fe's Mössbauer splittings were mostly 1.6 to 3 times too large."}, "notes": ["The gradients are for atoms at rest. Vzz is the tensor's principal value of largest size. A coupling is the size of eQVzz/h, for the isotope's tabulated quadrupole moment Q (Stone, IAEA, INDC(NDS)-0833, 2021).", "The gradients are those of the magnetic state, whose order, uneven filling of the orbitals or slight distortion can give a site a gradient or an asymmetry that the structure's symmetry forbids. Where it makes a site's atoms differ, the largest is given. An NQR line leaves out the hyperfine field of that order, which would split it.", "The remaining notes are on the crystal's structure and ground state.", "r²SCAN puts the magnetic metals Cr, Fe and Co too low in energy beside many of their compounds, so one that has been made can seem unstable, most of all where that element is among its competing phases."], "caution": "Some of these results are doubtful; see the notes after them.", "structure": {"cell": {"a": 4.048, "c": 6.657}, "sites": [["Y", "2g", 0, 0.5, 0.322], ["Co", "1a", 0, 0, 0], ["Ru", "1b", 0.5, 0.5, 0], ["Si", "2g", 0, 0.5, 0.8127]], "relaxed_in": "r²SCAN", "starting_structure": "a calculated one from the Open Quantum Materials Database"}, "values": {"sites": {"Y": {"Vzz_1e21_V_per_m2": -0.93, "asymmetry": 0.23}, "Co": {"Vzz_1e21_V_per_m2": -2.61, "asymmetry": 0.0, "Vzz_axis": "along c", "isotope": "59Co", "quadrupole_coupling_size_MHz": 26.5, "highest_NQR_line_MHz": 5.67}, "Ru": {"Vzz_1e21_V_per_m2": 2.17, "asymmetry": 0.0, "isotope": "101Ru", "quadrupole_coupling_size_MHz": 24.2, "highest_NQR_line_MHz": 7.26}, "Si": {"Vzz_1e21_V_per_m2": -0.83, "asymmetry": 0.53}}}, "ground_state": {"method": "r²SCAN", "program": "dft", "energy_above_hull_meV_per_atom": 4, "magnetic_order": "ferromagnetic"}, "notes_on_the_results": {"notes": ["By Löwdin's projections, Co's d orbitals hold 7.98 electrons, and dxy + dx²−y² − (dxz + dyz)/2 − dz² is −0.19, with z along the axis of Vzz. These counts move charge from anions to cations, so they compare only between sites with like neighbours, and to about 0.03 electron. A positive imbalance makes Vzz more positive, but uneven p orbitals, which aren't counted, often outweigh it.", "At Y, Ru and Si, a coarser mesh of k-points may change the gradient by up to a quarter, or by 0.04 × 10²¹ V/m² where it is small.", "The remaining notes are on the crystal's structure and ground state.", "DFT often gives a metal weak moments that the real one lacks, so this one's may not be real."]}, "run_times": {"this_property": ["r²SCAN single point with electric field gradients, 2 runs (6 atoms, spin-polarised): 46 s (1,690 k-points) and 77 s (3,528 k-points) on 16 vCPUs (AMD EPYC).", "r²SCAN single point (6 atoms, 810 k-points, spin-polarised): 1.7 min on 4 vCPUs (AMD EPYC).", "Together these used 40 vCPU-minutes."]}}